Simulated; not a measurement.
{"formula": "CaAcAsTe", "space_group": "R3m", "property": "band gap", "method": {"name": "HSE06, without phonons or spin–orbit coupling, but for the values that name the coupling", "program": "dft", "known_error": "In our tests on 150 semiconductors to which it gave 1 to 4 eV, HSE06 missed the measured gap by 0.3 eV on average, and was up to about 1 eV too narrow in ionic ones."}, "notes": ["HSE06's band edges were sought on its k-mesh, at points where the ground state's bands lie at or near their edges, and where its own levels pointed to a narrower gap. So a place that symmetry doesn't fix is usually taken from those bands, and is only rough.", "The change that spin–orbit coupling makes to the gap is from HSE06 made self-consistent with it.", "In our tests on 16 gaps under 4 eV, HSE06 with the coupling was 0.2 eV narrower than measured on average, and it can be 1 eV narrower in an ionic crystal.", "Coordinates of k are in the reciprocal axes of the conventional cell."], "structure": {"cell": {"a": 4.526, "c": 22.117}, "sites": [["Ca", "3a", 0, 0, 0], ["Ac", "3a", 0, 0, 0.4823], ["As", "3a", 0, 0, 0.7405], ["Te", "3a", 0, 0, 0.2477]], "relaxed_in": "r²SCAN+rVV10", "starting_structure": "a calculated one from the Alexandria database"}, "values": {"band_gap_eV": 1.45, "gap_type": "indirect", "valence_top_at": "near k = (0, 0.01, 0.07)", "conduction_bottom_at": "zone-boundary point k = (0, 0.5, 1)", "least_direct_gap_eV": 2.01, "least_direct_gap_at": "zone-boundary point k = (0, 0.5, 1)", "band_gap_with_spin_orbit_eV": 1.25, "least_direct_gap_with_spin_orbit_eV": 1.87}, "ground_state": {"method": "r²SCAN+rVV10", "program": "dft", "energy_above_hull_meV_per_atom": 49, "band_gap_eV": 1.19, "band_gap_with_spin_orbit_eV": 1.01, "magnetic_order": "none"}, "run_times": {"this_property": ["HSE06 single point with band energies, 2 runs (4 atoms): 24 s (32 k-points, bands at 2 k-points) and 53 s (108 k-points, bands at 3 k-points) on 16 vCPUs (Intel Xeon).", "HSE06+SOC single point with band energies (4 atoms, 32 k-points, bands at 2 k-points): 2.3 min on 32 vCPUs (Intel Xeon).", "Together these used 95 vCPU-minutes."]}}